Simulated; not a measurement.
{"formula": "NiPd3Sb2", "space_group": "Ibam", "property": "orbital make-up of the electronic states", "method": {"name": "r²SCAN, with Löwdin's projections of the states", "program": "our DFT code", "known_error": "In our tests on 61 crystals, our DFT code and VASP agreed within 0.05 eV on a centre and 1 point on a share nine times in ten, but another choice of orbitals often changes a share by 10 to 60% of itself, and typically moves a centre by 0.1 eV, or by 0.3 for an early metal's d and 0.7 for a metal's p."}, "notes": ["Our DFT code projects the states on free atoms' orbitals, made orthogonal by Löwdin's method, and our own script averages over energy, so counts and shares are approximate.", "A shell's centre is the mean energy of the middle 80% of its filled states, over all its element's atoms, and its marks are the means around their 10% and 90% points. Its count includes its share of the bonds, so a formally empty shell has one too.", "Energies are from the Fermi level, and states are counted down to −12 eV, or −17 for Sb 5s and Sb 5p. A shell may have gaps between its marks, so its centre is a mean and needn't be a level. Weight in a distant band can pull a mark far out, and the centre too.", "Densities of states are of both spins, and are converged to about 5%, except beside narrow peaks and in dips. Those at the Fermi level are averaged over about 0.1 eV, so beside a steep edge they take in its tail.", "The rest of the states lies in shells that aren't named, such as most elements' outer s, or in no orbital, as between the atoms. Most metals' empty p shells aren't projected on, so their neighbours' counts and shares take in part of that weight.", "These states are calculated without spin–orbit coupling, which would split Sb 5p."], "structure": {"cell": {"a": 5.771, "b": 12.677, "c": 5.652}, "sites": [["Ni", "4a", 0, 0, 0.25], ["Pd", "4b", 0.5, 0, 0.25], ["Pd", "8j", 0.2368, 0.1555, 0], ["Sb", "8j", 0.2338, 0.8648, 0]], "relaxed_in": "r²SCAN", "starting_structure": "a calculated one from the Alexandria database"}, "values": {"filled_shells": {"Ni 3d": {"electrons_per_atom": 8.9, "centre_eV": -1.88, "lower_mark_eV": -3.7, "upper_mark_eV": -0.9}, "Pd 4d": {"electrons_per_atom": 9.4, "centre_eV": -3.28, "lower_mark_eV": -5.3, "upper_mark_eV": -1.5}, "Sb 5s": {"electrons_per_atom": 1.6, "centre_eV": -10.13, "lower_mark_eV": -11.4, "upper_mark_eV": -3.1}, "Sb 5p": {"electrons_per_atom": 3.3, "centre_eV": -4.26, "lower_mark_eV": -6.3, "upper_mark_eV": -0.9}}, "states_at_the_fermi_level_per_eV_per_atom": 0.66, "mean_states_per_eV_per_atom_in_ranges_from_the_fermi_level": {"−1.5 to 0 eV": 0.89, "−0.3 to 0 eV": 0.6, "0 to 0.3 eV": 0.6, "0 to 1.5 eV": 0.43}, "shares_at_the_fermi_level_percent": {"Sb 5p": 33, "Pd 4d": 30, "Ni 3d": 23, "Sb 5s": 4, "the rest": 10}, "states_at_the_fermi_level_per_eV_per_atom_of_its_element": {"Ni 3d": 0.91, "Pd 4d": 0.4, "Sb 5s": 0.081, "Sb 5p": 0.66}}, "ground_state": {"method": "r²SCAN", "program": "our DFT code", "energy_above_hull_meV_per_atom": 64, "magnetic_order": "none"}, "notes_on_the_results": {"notes": ["Within 1.5 eV of the Fermi level the density of states, per eV and atom and averaged over about 0.1 eV, is highest (2.32) at −1.40 eV. It stays above half of that from −2.23 to −1.18 eV, which reaches beyond those 1.5 eV. Within 1.5 eV of the Fermi level it is lowest (0.29) at +1.45 eV."]}, "run_times": {"this_property": ["Our DFT code, r²SCAN single point with density of states (12 atoms, 7×7×7 k-mesh, 13×13×13 k-mesh for the density of states): 1.7 min on 16 vCPUs (Intel Xeon)."]}}